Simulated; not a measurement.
{"formula": "ScTaRu2", "space_group": "Fm-3m", "property": "Mössbauer parameters", "of": {"nucleus": "99Ru"}, "method": {"name": "r²SCAN", "program": "our DFT code", "known_error": "In our tests its isomer shifts missed 11 measured ones by 0.06 mm/s on average, of a range of 1.9."}, "notes": ["The parameters are for atoms at rest. Velocities are for the γ ray of 89.4 keV.", "The isomer shift is against Ru metal, from the density at the nucleus by a straight line that is fitted to the measured shifts of 11 sites. Four of those are complex ions, which we calculated in salts of our own choice.", "The values leave out spin–orbit coupling."], "structure": {"cell": {"a": 6.329}, "sites": [["Sc", "4a", 0, 0, 0], ["Ta", "4b", 0.5, 0.5, 0.5], ["Ru", "8c", 0.25, 0.25, 0.25]], "relaxed_in": "r²SCAN", "starting_structure": "a calculated one from the Materials Project"}, "values": {"sites": {"Ru": {"isomer_shift_mm_per_s": -0.05, "quadrupole_coupling_mm_per_s": 0}}}, "ground_state": {"method": "r²SCAN", "program": "our DFT code", "energy_above_hull_meV_per_atom": 0, "magnetic_order": "none"}, "notes_on_the_results": {"notes": ["By Löwdin's projections, Ru's d orbitals hold 7.42 electrons. These counts move charge from anions to cations, so they compare only between sites with like neighbours, and to about 0.03 electron.", "The remaining notes are on the crystal's structure and ground state.", "An estimate puts this formula's other structure higher. It rests on a stored DFT result in ABINIT's r²SCAN, shifted by a fit to the scale of our DFT code's r²SCAN. Only the shift depends on a structure that a learned potential relaxed."]}, "run_times": {"this_property": ["Our DFT code, r²SCAN single point with electric field gradients, 2 runs (4 atoms): 12 s (18×18×18 k-mesh) and 20 s (25×25×25 k-mesh) on 4 vCPUs (AMD EPYC).", "Our DFT code, r²SCAN single point (4 atoms, 15×15×15 k-mesh): 7 s on 4 vCPUs (AMD EPYC).", "Together these used 2.6 vCPU-minutes."]}}